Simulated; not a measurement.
{"material": "amorphous SiO₂/largely crystalline HfO₂ with an oxide layer of Na", "family": "dipole layers between amorphous silica and largely crystalline hafnia", "design": {"dopant": "Na", "codopant": null, "share": 50}, "added_cations_1e14_per_cm2": {"Na": 7.26}, "method": "Learned potentials made this structure. NEP89 quenched the two films, and PET-MAD relaxed them, and then, with every mass set to 25 u, melted the middle of the stack at 5000 K, held it at 3200 K for 4.5 ps, cooled it to 1400 K in 9 ps and then to 100 K, and relaxed it. r²SCAN at 500 eV (PAW, Γ point, dipole correction) then relaxed it for up to 12 steps, towards 0.12 eV/Å. Atoms tagged 0 stayed where the potentials put them, and those tagged 2 moved as one body. The undoped stacks' and crystalline oxides' values were calculated beforehand in the DFT code, with the same PAW files. A threshold shift is the vacuum step of a blank, which is the same stack with a layer of HfO₂, less this stack's.", "check_against_measurements": "This method missed its check: for six elements, differences between mean shifts were 0.32 V off, where 0.25 was allowed and predicting no change gives 0.44. That supports a large change's direction, and not its size. The other quantities are unchecked. No measured shift was compared for Na.", "limits": "There is no silicon channel, gate metal or fixed charge, and the layer was put at the interface by hand. The potentials have no explicit long-range electrostatics. PET-MAD's energies favour large dipoles more than r²SCAN's do, so it probably exaggerates differences between layers. The slab's free faces can set its gap. The melt's height is fixed by an assumed volume for each oxide, which the added thickness mostly repeats.", "note": "This is one small glass. Its step scatters from glass to glass by 0.6 to 1.2 V, depending on the layer, so only the mean of many is a prediction. A state's shares are as the DFT code divides it among the atoms, and another division would give other shares.", "zero_of_the_shifts": "The blank only adds HfO₂ to HfO₂, which should shift nothing, yet its vacuum step lies 0.26 ± 0.05 V from that of the stack with no layer, for an unknown cause. So the zero of these shifts is unsure by about that much, and those from the blank were mostly more negative than the measured ones.", "threshold_shift_of_all_cells_V": {"mean": -1.595, "standard_error": 0.097, "cells": 127, "mean_from_the_stack_with_no_layer": -1.33}, "r2SCAN": {"vacuum_step_hafnia_less_silica_eV": -0.267, "slab_gap_eV": 3.778, "highest_filled_state_shares": {"O": 0.94, "Si": 0.0, "Hf": 0.05, "Na": 0.01}, "lowest_empty_state_shares": {"O": 0.6, "Si": 0.28, "Hf": 0.01, "Na": 0.11}, "threshold_shift_V": -1.195, "largest_force_left_eV_per_angstrom": 0.058, "dopants": {"Na": {"effective_coordination_number": 3.99, "oxygen_bond_angstrom": 2.367, "share_of_its_oxygens_on_Si": 0.71, "share_of_its_oxygens_on_Hf": 0.43}}, "Si_O_Si_bridges": 42, "oxygens_on_one_Si": 12, "O_O_bonds": 0}, "structure_from_the_learned_potentials": {"cell_angstrom": [10.5, 10.5, 28.0], "elements": "O Si O O O O O O O O O O O Si Si Si O O Si Si O O O O Si Si O Si Si O Si O Si O O O O Si O Si Si O O O Si O O O O O Si O O O O O O O Si O Si O Si O O Si Si Si Si O O O Hf O O Hf Hf O O O O O O O O O O O O Hf O O O Hf O Hf O O O O O O Hf O Hf O O Hf Hf Hf O O Hf O O O Hf Hf O O O O Hf O Hf Hf O Hf O Hf O Hf O O Hf Hf O O O Hf O O O Hf Na Na Na Na O O Na O O Na Na Na", "tags": "011001110001000011001101111100011001001110000010100101100001111000110011111211222221112122211112112122211122112122221122112121221122211222111212111111111111", "positions_angstrom": [[9.02, 7.674, 6.091], [0.079, 8.593, 10.732], [3.003, 7.479, 11.088], [6.569, 7.898, 8.701], [5.704, 0.952, 7.742], [3.926, 9.654, 11.846], [8.692, 5.567, 13.54], [3.035, 1.087, 10.123], [7.184, 9.766, 6.153], [5.627, 4.313, 5.525], [6.888, 3.154, 7.409], [0.996, 5.189, 14.658], [9.786, 10.264, 6.05], [10.114, 6.482, 6.429], [3.222, 9.884, 6.371], [6.782, 3.162, 5.781], [0.446, 0.094, 13.962], [2.24, 8.496, 13.565], [4.653, 4.762, 6.79], [9.652, 3.538, 6.065], [5.601, 6.252, 10.337], [10.495, 8.62, 12.363], [3.261, 10.345, 7.923], [6.176, 2.987, 9.704], [7.382, 4.57, 13.407], [2.106, 6.554, 9.989], [1.101, 9.771, 10.109], [0.684, 9.031, 13.844], [9.175, 4.836, 8.687], [6.327, 1.685, 5.291], [5.993, 0.391, 6.219], [6.816, 9.925, 10.191], [3.825, 0.794, 11.665], [0.166, 2.249, 5.924], [3.303, 5.57, 6.366], [0.058, 8.14, 15.031], [5.41, 5.811, 7.756], [2.508, 6.942, 6.783], [5.409, 1.158, 11.531], [7.627, 3.177, 10.58], [7.751, 8.862, 9.407], [2.224, 7.022, 8.375], [3.272, 8.268, 6.291], [9.987, 6.098, 8.021], [8.67, 9.215, 6.581], [1.891, 0.118, 5.75], [8.93, 8.452, 10.47], [4.352, 3.371, 7.627], [7.984, 1.648, 10.99], [10.084, 5.055, 5.619], [0.534, 0.724, 6.453], [9.08, 3.865, 10.07], [1.067, 7.062, 6.072], [2.932, 1.563, 12.687], [7.184, 3.969, 11.911], [8.748, 9.251, 8.203], [8.274, 3.358, 5.209], [9.363, 3.619, 7.649], [5.638, 2.512, 8.216], [3.666, 5.764, 15.034], [6.921, 0.467, 11.509], [4.601, 7.482, 13.299], [2.218, 5.394, 15.682], [4.597, 10.316, 5.651], [0.81, 0.624, 8.083], [6.348, 6.304, 8.956], [5.073, 6.393, 14.444], [3.407, 8.247, 12.487], [2.168, 0.381, 8.972], [7.698, 5.417, 8.951], [7.455, 10.297, 12.818], [2.268, 5.056, 10.387], [0.182, 7.88, 17.106], [1.681, 9.219, 17.062], [9.241, 6.176, 16.675], [1.916, 0.848, 22.358], [1.915, 10.35, 18.648], [2.432, 4.169, 16.805], [3.665, 7.247, 22.79], [3.665, 10.054, 22.73], [7.164, 10.056, 22.738], [7.167, 1.998, 22.788], [3.666, 4.805, 22.735], [8.762, 1.222, 17.069], [0.002, 2.894, 15.448], [3.636, 9.076, 19.155], [8.906, 4.852, 20.782], [7.166, 8.902, 19.108], [8.914, 7.573, 20.974], [8.915, 0.851, 22.36], [5.414, 10.1, 20.777], [3.65, 1.049, 18.935], [1.792, 6.511, 16.803], [5.326, 10.294, 18.676], [0.066, 8.933, 19.064], [1.916, 6.099, 22.362], [7.103, 6.228, 18.415], [8.794, 8.893, 17.073], [8.904, 10.1, 20.776], [5.917, 5.249, 13.66], [7.163, 4.807, 22.744], [5.414, 4.851, 20.781], [5.417, 0.85, 22.362], [7.114, 0.974, 18.971], [5.408, 5.103, 18.736], [5.556, 9.084, 17.111], [3.665, 1.995, 22.788], [0.166, 3.436, 21.262], [0.008, 2.345, 17.377], [2.004, 5.285, 18.644], [1.913, 4.847, 20.78], [0.214, 6.32, 18.765], [3.667, 8.685, 21.259], [1.916, 2.321, 20.971], [5.416, 7.572, 20.977], [1.913, 10.096, 20.775], [7.064, 7.861, 17.188], [9.01, 5.194, 18.585], [0.163, 10.055, 22.728], [0.166, 7.247, 22.788], [3.598, 3.73, 19.15], [1.944, 1.558, 17.113], [0.166, 8.684, 21.258], [0.101, 0.919, 18.843], [7.166, 3.441, 21.265], [8.865, 10.263, 18.658], [7.167, 7.249, 22.791], [3.666, 3.436, 21.262], [0.251, 3.763, 18.902], [7.09, 2.414, 17.581], [0.167, 1.996, 22.787], [8.914, 6.101, 22.365], [5.418, 2.323, 20.976], [5.43, 3.824, 17.222], [9.499, 4.633, 15.277], [5.417, 6.1, 22.366], [8.916, 2.324, 20.974], [0.164, 4.805, 22.733], [7.189, 3.724, 19.165], [3.733, 2.49, 17.555], [3.787, 6.222, 18.605], [1.916, 7.57, 20.973], [5.377, 1.334, 17.104], [7.165, 8.69, 21.262], [3.6, 7.96, 17.074], [8.219, 8.148, 12.974], [0.58, 5.57, 12.338], [4.8, 8.489, 9.982], [8.782, 3.763, 17.162], [7.829, 3.521, 14.574], [8.813, 0.984, 14.444], [6.028, 6.966, 15.613], [0.592, 7.102, 10.359], [4.425, 4.555, 11.08], [1.872, 1.56, 14.7], [0.794, 1.061, 11.937]]}, "structure_after_r2SCAN": {"cell_angstrom": [10.5, 10.5, 28.0], "elements": "O Si O O O O O O O O O O O Si Si Si O O Si Si O O O O Si Si O Si Si O Si O Si O O O O Si O Si Si O O O Si O O O O O Si O O O O O O O Si O Si O Si O O Si Si Si Si O O O Hf O O Hf Hf O O O O O O O O O O O O Hf O O O Hf O Hf O O O O O O Hf O Hf O O Hf Hf Hf O O Hf O O O Hf Hf O O O O Hf O Hf Hf O Hf O Hf O Hf O O Hf Hf O O O Hf O O O Hf Na Na Na Na O O Na O O Na Na Na", "tags": "011001110001000011001101111100011001001110000010100101100001111000110011111211222221112122211112112122211122112122221122112121221122211222111212111111111111", "positions_angstrom": [[9.02, 7.674, 6.091], [0.08, 8.706, 10.577], [2.935, 7.643, 11.024], [6.569, 7.898, 8.701], [5.704, 0.952, 7.742], [3.65, 9.965, 11.637], [8.364, 5.864, 13.139], [2.969, 1.325, 9.99], [7.184, 9.766, 6.153], [5.627, 4.313, 5.525], [6.888, 3.154, 7.409], [0.724, 5.868, 14.134], [9.786, 10.264, 6.05], [10.114, 6.482, 6.429], [3.222, 9.884, 6.371], [6.782, 3.162, 5.781], [0.528, 0.581, 13.551], [2.169, 8.816, 13.496], [4.653, 4.762, 6.79], [9.652, 3.538, 6.065], [5.589, 6.234, 10.328], [10.526, 8.994, 12.134], [3.261, 10.345, 7.923], [6.171, 3.009, 9.678], [7.069, 4.845, 13.226], [2.075, 6.644, 9.989], [1.213, 9.781, 9.962], [0.652, 9.507, 13.564], [9.175, 4.836, 8.687], [6.327, 1.685, 5.291], [5.993, 0.391, 6.219], [6.804, 9.951, 10.156], [3.8, 1.089, 11.502], [0.166, 2.249, 5.924], [3.303, 5.57, 6.366], [-0.261, 8.739, 14.624], [5.41, 5.811, 7.756], [2.508, 6.942, 6.783], [5.418, 1.222, 11.426], [7.586, 3.199, 10.57], [7.733, 8.875, 9.391], [2.224, 7.022, 8.375], [3.272, 8.268, 6.291], [9.987, 6.098, 8.021], [8.67, 9.215, 6.581], [1.891, 0.118, 5.75], [8.921, 8.479, 10.426], [4.352, 3.371, 7.627], [7.99, 1.673, 10.939], [10.084, 5.055, 5.619], [0.534, 0.724, 6.453], [9.079, 3.909, 10.11], [1.067, 7.062, 6.072], [3.045, 2.074, 12.45], [7.04, 3.936, 11.888], [8.748, 9.251, 8.203], [8.274, 3.358, 5.209], [9.363, 3.619, 7.649], [5.638, 2.512, 8.216], [3.417, 6.26, 14.53], [6.908, 0.51, 11.458], [4.606, 7.967, 13.024], [1.945, 6.028, 15.164], [4.597, 10.316, 5.651], [0.81, 0.624, 8.083], [6.348, 6.304, 8.956], [4.912, 6.784, 14.118], [3.262, 8.568, 12.346], [2.168, 0.381, 8.972], [7.698, 5.417, 8.951], [7.406, 10.346, 12.781], [2.176, 5.149, 10.433], [-0.029, 8.551, 16.671], [1.47, 9.88, 16.482], [8.959, 6.896, 16.173], [1.724, 1.577, 21.752], [1.763, 11.042, 18.048], [2.109, 4.793, 16.273], [3.473, 7.976, 22.184], [3.472, 10.782, 22.125], [6.971, 10.784, 22.132], [6.974, 2.726, 22.183], [3.473, 5.533, 22.13], [8.648, 1.929, 16.472], [-0.18, 3.543, 14.888], [3.454, 9.786, 18.527], [8.713, 5.58, 20.176], [6.968, 9.628, 18.515], [8.722, 8.301, 20.368], [8.722, 1.579, 21.755], [5.222, 10.828, 20.171], [3.508, 1.76, 18.352], [1.562, 7.176, 16.252], [5.171, 10.999, 18.032], [-0.13, 9.642, 18.496], [1.723, 6.827, 21.757], [6.919, 6.954, 17.972], [8.599, 9.628, 16.505], [8.712, 10.828, 20.17], [5.611, 5.557, 13.3], [6.971, 5.535, 22.138], [5.222, 5.579, 20.175], [5.224, 1.578, 21.756], [6.926, 1.697, 18.27], [5.21, 5.806, 18.119], [5.409, 9.742, 16.481], [3.473, 2.724, 22.182], [-0.026, 4.164, 20.656], [-0.108, 3.04, 16.859], [1.809, 5.971, 18.096], [1.721, 5.575, 20.174], [0.009, 7.016, 18.242], [3.475, 9.413, 20.654], [1.724, 3.049, 20.365], [5.223, 8.3, 20.371], [1.72, 10.824, 20.169], [6.911, 8.533, 16.683], [8.785, 5.911, 18.082], [-0.029, 10.783, 22.122], [-0.026, 7.976, 22.182], [3.421, 4.439, 18.55], [1.789, 2.192, 16.556], [-0.026, 9.412, 20.652], [-0.068, 1.618, 18.287], [6.973, 4.169, 20.659], [8.666, 11.022, 18.059], [6.974, 7.977, 22.185], [3.474, 4.164, 20.656], [0.125, 4.454, 18.398], [6.913, 3.163, 16.837], [-0.025, 2.724, 22.181], [8.722, 6.83, 21.76], [5.225, 3.051, 20.37], [5.206, 4.533, 16.595], [9.303, 5.261, 14.87], [5.224, 6.828, 21.76], [8.723, 3.052, 20.368], [-0.028, 5.534, 22.128], [6.974, 4.415, 18.515], [3.563, 3.173, 16.972], [3.592, 6.916, 17.98], [1.723, 8.298, 20.367], [5.187, 2.03, 16.458], [6.973, 9.418, 20.656], [3.404, 8.657, 16.436], [8.397, 8.312, 12.962], [0.292, 5.42, 11.891], [4.913, 8.458, 10.157], [8.738, 4.449, 16.717], [7.431, 4.051, 14.594], [8.81, 0.899, 14.343], [5.846, 7.317, 15.305], [0.548, 7.186, 10.297], [4.308, 4.633, 11.228], [1.749, 2.198, 14.275], [0.831, 1.56, 11.579]]}, "run_times": ["melt and quench of 2 cells with the learned potential PET-MAD, 64 runs (156 atoms): 2,113 to 5,849 s each on 4 vCPUs (AMD EPYC, Intel Xeon).", "r²SCAN relaxation, 127 runs (156 atoms): 108 to 734 s each on 16 vCPUs (AMD EPYC, Intel Xeon).", "HSE06 single point, 4 runs (156 atoms): 373 to 751 s each on 16 vCPUs (AMD EPYC, Intel Xeon)."]}